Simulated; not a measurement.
{"formula": "CaMgMnO4F", "space_group": "C2/c", "property": "magnetic ordering temperature, exchange couplings and magnons", "method": {"name": "r²SCAN+U (U = 1.7 eV on Mn) fit to collinear orders' energies, with a classical Monte Carlo", "program": "The DFT code and UppASD 6.0.2", "known_error": "On oxides and fluorides with a U it was mostly too low, and came within a quarter of the measured ordering temperature for 7 of 9 in our first test but only 1 of 11 in a second, where it gave 0.1 to 2 times the measured one, and it was far too high for a ferromagnetic iodide."}, "notes": ["These values belong to the calculated collinear order, which may well not be the real one, and another order would have others.", "The couplings are from the energies of collinear orders, with the relaxed crystal held. 16 runs were made, in cells of up to 32 atoms. The k-meshes have 24 to 48 points.", "The model leaves out anisotropy, which can hold a collinear order against a small gain.", "The Curie–Weiss temperature is much rougher than an ordering temperature, and can have the wrong sign where couplings compete.", "A coupling's neighbours are the number of such pairs that an atom of its first site has, on average.", "With the same couplings, quantum spins S would have mean-field and Curie–Weiss temperatures (S + 1)/S times as large as these classical ones.", "With a U the couplings and magnons may still be too strong. Classical spins order too low, which can hide that in the temperature.", "The remaining notes are on the crystal's structure and ground state.", "In our tests on oxides, the gap in r²SCAN with a U missed measured ones by 0.5 eV on average, and was about as often too wide as too narrow.", "r²SCAN+U can choose the wrong magnetic order, or give one to a crystal that really has none."], "caution": "Some of these results are doubtful; see the notes after them.", "values": {"neel_temperature_K": null, "mean_field_temperature_K": null, "curie_weiss_temperature_K": -3.3, "model_keeps_the_order": false, "magnon_bandwidth_meV": null, "mean_spins_with_what_they_induce_μB": {"Mn": 2.0}, "chief_couplings": [{"pair": "Mn–Mn", "distance_Å": 3.98, "neighbours": 2, "spins": "opposed", "J_meV": -0.75}, {"pair": "Mn–Mn", "distance_Å": 4.76, "neighbours": 2, "spins": "opposed", "J_meV": -0.21}, {"pair": "Mn–Mn", "distance_Å": 5.58, "neighbours": 4, "spins": "parallel", "J_meV": 0.15}, {"pair": "Mn–Mn", "distance_Å": 5.89, "neighbours": 2, "spins": "opposed", "J_meV": 0.21}, {"pair": "Mn–Mn", "distance_Å": 6.72, "neighbours": 2, "spins": "opposed", "J_meV": 0.02}]}, "structure": {"cell": {"a": 6.714, "b": 8.922, "c": 7.041, "beta": 113.38}, "sites": [["Ca", "4e", 0, 0.3329, 0.25], ["Mg", "4a", 0, 0, 0], ["Mn", "4e", 0, 0.6792, 0.25], ["O", "8f", 0.1142, 0.2156, 0.6189], ["O", "8f", 0.1774, 0.439, 0.9209], ["F", "4e", 0, 0.0807, 0.25]], "relaxed_in": "r²SCAN+U (U = 1.7 eV on Mn)", "starting_structure": "a calculated one from the Open Quantum Materials Database"}, "ground_state": {"method": "r²SCAN+U", "program": "dft", "energy_above_hull_meV_per_atom": 91, "magnetic_order": "antiferromagnetic"}, "notes_on_the_results": {"notes": ["They are fitted to E = −Σ J e·e over pairs of unit vectors, so a positive J favours parallel spins. There are 7 couplings, out to 7.0 Å, which take in those of longer bonds. Of the couplings, 2 are too small to tell from none, and taken as none. The fit has no separate term for one bond within that reach, at 7.00 Å, so its coupling is either missing or taken in by others. The fit misses the energies by 0.00 meV per spin, where those energies span 2.0 meV per spin.", "All of one atom's couplings add up to: Mn +2.08 meV. In such a sum each counts as positive where it favours this order. In the model, parallel spins lie 1.5 meV per spin above this order, with the structure held.", "Cooled in UppASD, the model ends in a spiral or canted state, 0.07 meV per spin below this order. That gain is 6.2% of the cooled state's energy. In that state the Mn–Mn pairs at 5.58 Å that are parallel in this order have a mean cosine of +0.62, and the Mn–Mn pairs at 5.89 Å that are opposed in this order have a mean cosine of +0.37.", "In a classical Monte Carlo (UppASD) the cooled state orders at 4.5 K, against 8.6 K in mean field. Since that state isn't the collinear order that was calculated, neither of its temperatures is given as a value."]}, "run_times": {"this_property": ["r²SCAN+U single point, 2 runs (16 atoms, 48 k-points, spin-polarised): 12 to 33 s each on 4 vCPUs.", "r²SCAN+U single point, 14 runs (32 atoms, 24 k-points, spin-polarised): 8 to 33 s each on 16 vCPUs, summing to 3.3 min.", "UppASD, classical Heisenberg Monte Carlo temperature scan with the model's ground state (2 spins and 12 couplings per cell, supercells of some thousands of spins): 63 s on 16 vCPUs (AMD EPYC).", "Together these used 72 vCPU-minutes."]}}